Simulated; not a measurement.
{"formula": "C30H18N10PtS6", "space_group": "P-1", "property": "electric field gradients and quadrupole couplings", "method": {"name": "r²SCAN+rVV10", "program": "dft", "known_error": "In our tests on 74 crystals, 83 quadrupole couplings of various elements lay typically 10% from the measured ones, and within 25% four times in five, though small ones can be far off."}, "notes": ["The gradients are for atoms at rest. Vzz is the tensor's principal value of largest size. A coupling is the size of eQVzz/h, for the isotope's tabulated quadrupole moment Q (Stone, IAEA, INDC(NDS)-0833, 2021). A site's number counts its element's sites in the structure's order.", "Spin–orbit coupling is left out, which can move the gradients at and beside Pt. In our tests it moved some heavy elements' by next to nothing, and Bi's in Bi₂Se₃ by over half.", "Our tests had no ²H, and no ¹⁴N in a molecule. Where water or a CH₃, NH₃ or NH₄ group turns, a measured coupling is an average, and can be far smaller."], "caution": "Some of these results are doubtful; see the notes after them.", "values": {"sites": {"Pt": {"Vzz_1e21_V_per_m2": null}, "C1": {"Vzz_1e21_V_per_m2": -2.84, "asymmetry": 0.05}, "C2": {"Vzz_1e21_V_per_m2": -2.63, "asymmetry": 0.09}, "C3": {"Vzz_1e21_V_per_m2": 3.36, "asymmetry": 0.1}, "C4": {"Vzz_1e21_V_per_m2": 3.42, "asymmetry": 0.52}, "C5": {"Vzz_1e21_V_per_m2": 3.83, "asymmetry": 0.19}, "C6": {"Vzz_1e21_V_per_m2": 1.97, "asymmetry": 0.59}, "C7": {"Vzz_1e21_V_per_m2": 3.0, "asymmetry": 0.14}, "C8": {"Vzz_1e21_V_per_m2": -2.67, "asymmetry": 0.09}, "C9": {"Vzz_1e21_V_per_m2": -2.9, "asymmetry": 0.45}, "C10": {"Vzz_1e21_V_per_m2": 3.08, "asymmetry": 0.34}, "C11": {"Vzz_1e21_V_per_m2": 4.19, "asymmetry": 0.12}, "C12": {"Vzz_1e21_V_per_m2": -3.58, "asymmetry": 0.92}, "C13": {"Vzz_1e21_V_per_m2": 3.03, "asymmetry": 0.29}, "C14": {"Vzz_1e21_V_per_m2": 2.74, "asymmetry": 0.23}, "C15": {"Vzz_1e21_V_per_m2": 2.96, "asymmetry": 0.42}, "N1": {"Vzz_1e21_V_per_m2": -6.24, "asymmetry": 0.68, "Vzz_axis": "towards a neighbouring C", "isotope": "14N", "quadrupole_coupling_size_MHz": 3.08, "highest_NQR_line_MHz": 2.84}, "N2": {"Vzz_1e21_V_per_m2": -7.01, "asymmetry": 0.54, "Vzz_axis": "towards a neighbouring C", "isotope": "14N", "quadrupole_coupling_size_MHz": 3.46, "highest_NQR_line_MHz": 3.06}, "N3": {"Vzz_1e21_V_per_m2": -9.53, "asymmetry": 0.26, "Vzz_axis": "at 56° to its shortest bond (to C)", "isotope": "14N", "quadrupole_coupling_size_MHz": 4.71, "highest_NQR_line_MHz": 3.84}, "N4": {"Vzz_1e21_V_per_m2": 2.26, "asymmetry": 0.4, "Vzz_axis": "at 86° to the line to its nearest atom, an H", "isotope": "14N", "quadrupole_coupling_size_MHz": 1.12, "highest_NQR_line_MHz": 0.948}, "N5": {"Vzz_1e21_V_per_m2": -6.86, "asymmetry": 0.61, "Vzz_axis": "towards a neighbouring C", "isotope": "14N", "quadrupole_coupling_size_MHz": 3.39, "highest_NQR_line_MHz": 3.06}, "H1": {"Vzz_1e21_V_per_m2": 2.83, "asymmetry": 0.05, "isotope": "2H", "quadrupole_coupling_size_MHz": 0.195, "highest_NQR_line_MHz": 0.149}, "H2": {"Vzz_1e21_V_per_m2": 2.78, "asymmetry": 0.06, "isotope": "2H", "quadrupole_coupling_size_MHz": 0.192, "highest_NQR_line_MHz": 0.147}, "H3": {"Vzz_1e21_V_per_m2": 2.81, "asymmetry": 0.06, "isotope": "2H", "quadrupole_coupling_size_MHz": 0.194, "highest_NQR_line_MHz": 0.148}, "H4": {"Vzz_1e21_V_per_m2": 2.73, "asymmetry": 0.11, "isotope": "2H", "quadrupole_coupling_size_MHz": 0.189, "highest_NQR_line_MHz": 0.147}, "H5": {"Vzz_1e21_V_per_m2": 2.78, "asymmetry": 0.04, "isotope": "2H", "quadrupole_coupling_size_MHz": 0.192, "highest_NQR_line_MHz": 0.146}, "H6": {"Vzz_1e21_V_per_m2": 2.77, "asymmetry": 0.05, "isotope": "2H", "quadrupole_coupling_size_MHz": 0.191, "highest_NQR_line_MHz": 0.146}, "H7": {"Vzz_1e21_V_per_m2": 2.83, "asymmetry": 0.06, "isotope": "2H", "quadrupole_coupling_size_MHz": 0.196, "highest_NQR_line_MHz": 0.15}, "H8": {"Vzz_1e21_V_per_m2": 2.75, "asymmetry": 0.05, "isotope": "2H", "quadrupole_coupling_size_MHz": 0.19, "highest_NQR_line_MHz": 0.145}, "H9": {"Vzz_1e21_V_per_m2": 2.81, "asymmetry": 0.07, "isotope": "2H", "quadrupole_coupling_size_MHz": 0.194, "highest_NQR_line_MHz": 0.149}, "S1": {"Vzz_1e21_V_per_m2": -22.6, "asymmetry": 0.8, "isotope": "33S", "quadrupole_coupling_size_MHz": 37.9, "highest_NQR_line_MHz": 20.9}, "S2": {"Vzz_1e21_V_per_m2": -22.5, "asymmetry": 0.78, "isotope": "33S", "quadrupole_coupling_size_MHz": 37.8, "highest_NQR_line_MHz": 20.7}, "S3": {"Vzz_1e21_V_per_m2": -22.5, "asymmetry": 0.77, "isotope": "33S", "quadrupole_coupling_size_MHz": 37.7, "highest_NQR_line_MHz": 20.6}}}, "structure": {"cell": {"a": 9.065, "b": 9.194, "c": 9.389, "alpha": 80.18, "beta": 85.74, "gamma": 80.88}, "sites": [["Pt", "1a", 0, 0, 0], ["C", "2i", 0.0741, 0.963, 0.6674], ["C", "2i", 0.0773, 0.3421, 0.9536], ["C", "2i", 0.099, 0.3834, 0.3287], ["C", "2i", 0.1009, 0.5273, 0.3596], ["C", "2i", 0.1938, 0.2654, 0.3981], ["C", "2i", 0.2796, 0.441, 0.5237], ["C", "2i", 0.2895, 0.292, 0.4992], ["C", "2i", 0.3302, 0.0766, 0.0472], ["C", "2i", 0.3728, 0.4705, 0.6283], ["C", "2i", 0.3946, 0.178, 0.5739], ["C", "2i", 0.4352, 0.605, 0.1984], ["C", "2i", 0.4441, 0.6474, 0.754], ["C", "2i", 0.4504, 0.46, 0.1724], ["C", "2i", 0.4767, 0.3567, 0.7006], ["C", "2i", 0.4868, 0.2093, 0.6688], ["N", "2i", 0.1701, 0.8928, 0.6074], ["N", "2i", 0.175, 0.4089, 0.91], ["N", "2i", 0.1881, 0.5568, 0.4543], ["N", "2i", 0.3609, 0.6107, 0.6586], ["N", "2i", 0.3902, 0.1245, 0.1307], ["H", "2i", 0.0224, 0.3674, 0.2514], ["H", "2i", 0.0264, 0.6217, 0.3062], ["H", "2i", 0.1972, 0.153, 0.3758], ["H", "2i", 0.2824, 0.6925, 0.6069], ["H", "2i", 0.3544, 0.691, 0.1414], ["H", "2i", 0.3818, 0.427, 0.0973], ["H", "2i", 0.3979, 0.0647, 0.5541], ["H", "2i", 0.4267, 0.763, 0.7692], ["H", "2i", 0.4334, 0.8783, 0.2756], ["S", "2i", 0.0614, 0.9343, 0.2499], ["S", "2i", 0.07, 0.7404, 0.983], ["S", "2i", 0.2562, 0.0076, 0.9218]], "relaxed_in": "r²SCAN+rVV10", "starting_structure": "a measured one from the Crystallography Open Database"}, "ground_state": {"method": "r²SCAN+rVV10", "program": "dft", "energy_above_hull_meV_per_atom": 255, "magnetic_order": "none"}, "notes_on_the_results": {"notes": ["In 10²¹ V/m², Vzz comes out as −3.68 (asymmetry 0.87) at Pt. That isn't given as a value, since it's what is left of large parts that cancel, on which our codes have disagreed.", "By Löwdin's projections, N2's p orbital along the axis of Vzz holds 1.48 electrons, and the two across it 1.13 each on average; N3's p orbital along the axis of Vzz holds 1.62 electrons, and the two across it 1.14 each on average; N5's p orbital along the axis of Vzz holds 1.48 electrons, and the two across it 1.14 each on average. These counts move charge from anions to cations, so they compare only between sites with like neighbours, and to about 0.03 electron. In our tests such counts followed large changes of a gradient, but not always those of about 10%.", "Where the asymmetry is near 1, Vzz's sign and axis say little.", "The remaining notes are on the crystal's structure and ground state.", "In our tests on crystals of molecules, so narrow a gap in r²SCAN+rVV10 was typically 25 to 40% narrower than HSE06's."]}, "run_times": {"this_property": ["r²SCAN+rVV10 single point with electric field gradients (65 atoms, 60 k-points): 58 s on 16 vCPUs (Intel Xeon).", "r²SCAN+rVV10 single point (65 atoms, 60 k-points): 73 s on 16 vCPUs (Intel Xeon).", "Together these used 35 vCPU-minutes."]}}